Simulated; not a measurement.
{"formula": "Rh10BP4", "space_group": "R-3m", "property": "relaxed structure and formation energy", "method": {"name": "r²SCAN", "program": "dft", "known_error": "On compounds other than oxides and halides in our tests, it missed measured formation enthalpies by 0.06 eV per atom and volumes by 1.6% on average. Its competing phases and elements may have used any of our builds. Put on one zero, their energies agreed within 0.13 meV per atom in nine of ten, but about one magnetic run in fifty ended in another state."}, "notes": ["A learned potential took the relaxation's first steps, and DFT finished it. No distortion of lower symmetry was looked for, except any that an order of spins or orbitals brings, so the crystal may be unstable against one.", "The hull is built from a list of measured and predicted phases of these elements, in the same method. Most of those were relaxed by a learned potential and then loosely by DFT, which in a few left the potential's cell as it was.", "In our tests the cohesive energies of 22 transition metals missed by 0.4 eV per atom on average, and a compound carries its elements' errors in proportion.", "The states at the Fermi level are averaged over about 0.1 eV.", "A label such as Rh1 counts that element's sites, in the structure's order.", "Our list of phases has no other structure of this formula, so none was compared."], "values": {"formation_energy_eV_per_atom": -0.7, "energy_above_hull_meV_per_atom": 38, "cohesive_energy_eV_per_atom": 5.64, "band_gap_eV": 0.0, "states_at_fermi_level_per_eV_per_atom": 0.4, "unenhanced_sommerfeld_coefficient_mJ_per_K2_per_mol_of_atoms": 0.95, "density_g_per_cm3": 9.52, "volume_Å3_per_atom": 13.54, "magnetic_order": "none", "dimensions_of_bonding": 3, "is_polar": false, "nearest_neighbours_Å": {"Rh–B": 2.16, "Rh–P": 2.3}, "neighbours": {"Rh1": "1 B at 2.16 Å, 3 P at 2.38 Å and 6 Rh (3 at 2.72 and 3 at 2.75 Å) [RhBP₃ tetrahedron]", "Rh2, Rh3 and Rh5": "4 P at 2.37 to 2.39 Å and 6 Rh at 2.75 to 2.76 Å [RhP₄ tetrahedron]", "Rh4": "1 P at 2.30 Å, 3 B at 2.34 Å and 6 Rh (3 at 2.58 and 3 at 2.72 Å) [RhPB₃ tetrahedron, angles 106 to 113°]", "B": "8 Rh (2 at 2.16 and 6 at 2.34 Å) [BRh₈ cube]", "P1 and P2": "8 Rh at 2.30 to 2.39 Å [PRh₈ cube]"}, "lowest_mixture_of_other_formulas": [{"formula": "Rh2P", "space_group": "Fm-3m", "share_of_atoms": 0.8, "formation_energy_eV_per_atom": -0.844, "structure_is_from": "the Materials Project"}, {"formula": "Rh2B", "space_group": "P2_1/m", "share_of_atoms": 0.2, "formation_energy_eV_per_atom": -0.316, "structure_is_from": "our own calculations"}], "energy_above_that_mixture_meV_per_atom": 38}, "structure": {"cell": {"a": 3.902, "c": 46.186}, "sites": [["Rh", "6c", 0, 0, 0.0468], ["Rh", "6c", 0, 0, 0.1495], ["Rh", "6c", 0, 0, 0.2524], ["Rh", "6c", 0, 0, 0.347], ["Rh", "6c", 0, 0, 0.4485], ["B", "3a", 0, 0, 0], ["P", "6c", 0, 0, 0.201], ["P", "6c", 0, 0, 0.3967]], "relaxed_in": "r²SCAN", "before_relaxation": {"source": "a calculated one, made by putting other elements into a structure from the Materials Project or the Crystallography Open Database and relaxing it with the learned potential PET-OMat", "space_group": "R-3m", "cell": {"a": 3.932, "c": 46.417}, "sites": [["Rh", "6c", 0, 0, 0.0466], ["Rh", "6c", 0, 0, 0.1495], ["Rh", "6c", 0, 0, 0.2524], ["Rh", "6c", 0, 0, 0.3467], ["Rh", "6c", 0, 0, 0.4485], ["B", "3a", 0, 0, 0], ["P", "6c", 0, 0, 0.201], ["P", "6c", 0, 0, 0.3967]]}}, "notes_on_the_results": {"notes": ["Through its 3 P, Rh1 shares edges with 3 Rh, and corners with 15 Rh (Rh–P–Rh 71 to 179°). Through their 4 P, Rh2, Rh3 and Rh5 each share edges with 6 Rh, and corners with 16 Rh (Rh–P–Rh 109 to 180°). Through its 1 P, Rh4 shares corners with 7 Rh (Rh–P–Rh 71 to 180°). That count leaves out B.", "The formation energy is relative to fcc Rh, α-rhombohedral B and black P (measured enthalpies usually start from red P or else from white P, which lies higher).", "No lower state came from starting with parallel or opposed spins."]}, "run_times": {"relaxation_and_ground_state": ["The learned potential PET-MAD, first guess at the structure, which DFT may not use (15 atoms): 13 s on 4 vCPUs (Intel Xeon).", "r²SCAN single point, 7 runs (15 atoms): from 9 s (49 k-points, spin-polarised) to 24 s (196 k-points, spin-polarised, light settings) on 4 vCPUs (AMD EPYC), summing to 1.8 min.", "r²SCAN single point, 4 runs: from 9 s (15 atoms, 578 k-points) to 32 s (30 atoms, 98 k-points, spin-polarised, light settings) on 16 vCPUs (AMD EPYC), summing to 72 s.", "r²SCAN relaxation (15 atoms, 200 k-points, 4 steps): 10 s on 16 vCPUs (AMD EPYC).", "r²SCAN single point with band energies (15 atoms, 200 k-points, bands at 148 k-points): 12 s on 16 vCPUs (AMD EPYC).", "Together these used 33 vCPU-minutes."]}}